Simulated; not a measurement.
{"material": "amorphous SiO₂/largely crystalline HfO₂ with an oxide layer of 75% La and 25% Dy", "family": "dipole layers between amorphous silica and largely crystalline hafnia", "design": {"dopant": "La", "codopant": "Dy", "share": 25}, "added_cations_1e14_per_cm2": {"Dy": 1.81, "La": 5.44}, "method": "Learned potentials made this structure. NEP89 quenched the two films, and PET-MAD relaxed them, and then, with every mass set to 25 u, melted the middle of the stack at 5000 K, held it at 3200 K for 4.5 ps, cooled it to 1400 K in 9 ps and then to 100 K, and relaxed it. r²SCAN in our DFT code at 500 eV (PAW, Γ point, dipole correction) then relaxed it for up to 12 steps, towards 0.12 eV/Å. Atoms tagged 0 stayed where the potentials put them, and those tagged 2 moved as one body. The undoped stacks' and crystalline oxides' values were calculated beforehand in our DFT code, with the same PAW files. A threshold shift is the vacuum step of a blank, which is the same stack with a layer of HfO₂, less this stack's. The learned potential is poor for open 4f shells, so it melted Y in place of Dy, and only the DFT relaxation tells the two apart. There Dy is trivalent, with its 4f electrons held in the core, so their levels are left out of the gap.", "check_against_measurements": "This method missed its check: for six elements, differences between mean shifts were 0.32 V off, where 0.25 was allowed and predicting no change gives 0.44. That supports a large change's direction, and not its size. The other quantities are unchecked. Measured with Dy alone, in other stacks: about −0.25 V from a 1 nm cap, of which an unknown share reached the interface (Van Elshocht et al., Journal of Vacuum Science and Technology B 27, 209, 2009).", "limits": "There is no silicon channel, gate metal or fixed charge, and the layer was put at the interface by hand. The potentials have no explicit long-range electrostatics. PET-MAD's energies favour large dipoles more than r²SCAN's do, so it probably exaggerates differences between layers. The slab's free faces can set its gap. The melt's height is fixed by an assumed volume for each oxide, which the added thickness mostly repeats.", "note": "This is one small glass. Its step scatters from glass to glass by 0.6 to 1.2 V, depending on the layer, so only the mean of many is a prediction. A state's shares are as our DFT code divides it among the atoms, and another division would give other shares.", "caution": "Some of these results are doubtful; see the notes after them.", "zero_of_the_shifts": "The blank only adds HfO₂ to HfO₂, which should shift nothing, yet its vacuum step lies 0.26 ± 0.05 V from that of the stack with no layer, for an unknown cause. So the zero of these shifts is unsure by about that much, and those from the blank were mostly more negative than the measured ones.", "threshold_shift_of_all_cells_V": {"mean": -0.62, "standard_error": 0.06, "cells": 127, "mean_from_the_stack_with_no_layer": -0.359}, "r2SCAN": {"vacuum_step_hafnia_less_silica_eV": -1.32, "slab_gap_eV": 3.959, "highest_filled_state_shares": {"O": 0.95, "Si": 0.03, "Hf": 0.0, "La": 0.02, "Dy": 0.01}, "lowest_empty_state_shares": {"O": 0.4, "Si": 0.0, "Hf": 0.59, "La": 0.0, "Dy": 0.0}, "threshold_shift_V": -0.361, "largest_force_left_eV_per_angstrom": 0.075, "dopants": {"Dy": {"effective_coordination_number": 5.85, "oxygen_bond_angstrom": 2.309, "share_of_its_oxygens_on_Si": 0.54, "share_of_its_oxygens_on_Hf": 0.62}, "La": {"effective_coordination_number": 5.33, "oxygen_bond_angstrom": 2.427, "share_of_its_oxygens_on_Si": 0.55, "share_of_its_oxygens_on_Hf": 0.41}}, "Si_O_Si_bridges": 39, "oxygens_on_one_Si": 18, "O_O_bonds": 0}, "structure_from_the_learned_potentials": {"cell_angstrom": [10.5, 10.5, 30.0], "elements": "O O Si O O Si O Si Si O O O Si O O O O O O O O O O Si O O O O O Si Si O Si Si O O O O Si O O O O Si Si O Si Si Si O O Si Si O Si O O O Si O O O Si O Si O O Si O O O Si O O Hf O O O Hf O Hf O O O O O O Hf O O Hf O O O O O Hf O Hf O Hf O Hf O Hf Hf O Hf Hf Hf O Hf O O Hf O O Hf O Hf O Hf O O O O O O O O Hf Hf O Hf O O O O Hf O Hf O O O O O La O La O Dy O La O Dy O O O La O O La La O", "tags": "10111001000001111011110001100110010111100010001010000010110100100001101012122121121112211211112112221122221222212121212211221221111211122221121211111111111111111111", "positions_angstrom": [[6.283, 6.806, 11.212], [4.267, 9.809, 9.085], [3.413, 9.781, 12.368], [1.664, 7.785, 19.288], [4.967, 3.794, 12.853], [1.011, 0.326, 7.038], [6.202, 9.382, 7.165], [8.6, 9.962, 12.684], [4.406, 6.244, 7.507], [1.91, 1.123, 5.936], [3.037, 5.492, 7.897], [6.726, 3.792, 5.477], [10.164, 8.204, 6.925], [1.139, 6.848, 10.372], [9.826, 9.346, 13.466], [2.483, 9.677, 10.999], [0.153, 2.542, 11.146], [7.624, 4.59, 7.895], [4.592, 8.643, 12.165], [7.649, 0.311, 13.693], [2.624, 9.612, 13.734], [3.079, 1.459, 9.982], [8.337, 10.475, 8.155], [10.288, 6.881, 9.467], [7.386, 8.302, 9.204], [1.905, 3.95, 9.655], [7.709, 8.828, 11.867], [5.408, 3.419, 7.759], [9.9, 5.67, 8.461], [4.885, 7.094, 12.134], [6.005, 7.151, 15.1], [10.489, 1.35, 7.743], [3.357, 1.663, 6.463], [1.806, 6.367, 11.794], [8.288, 2.269, 6.824], [3.479, 6.352, 11.681], [2.709, 2.942, 12.084], [4.429, 0.565, 12.47], [7.594, 7.747, 10.699], [9.252, 4.658, 5.973], [2.946, 2.609, 7.744], [0.332, 9.541, 6.312], [7.587, 6.786, 15.201], [2.288, 4.052, 8.073], [7.985, 3.82, 6.505], [8.599, 2.178, 9.459], [9.119, 1.955, 11.016], [4.647, 9.438, 7.544], [2.834, 10.445, 9.598], [0.233, 6.815, 6.29], [1.908, 10.267, 8.262], [6.268, 4.406, 8.748], [8.918, 1.454, 8.062], [4.84, 5.424, 6.141], [2.194, 8.804, 18.093], [10.433, 8.205, 8.539], [1.104, 4.856, 11.937], [6.362, 3.936, 10.254], [7.622, 9.087, 7.819], [1.272, 6.972, 13.18], [4.16, 0.255, 6.691], [5.475, 5.844, 8.715], [1.47, 3.462, 11.136], [4.175, 7.852, 7.297], [10.364, 5.351, 6.929], [8.543, 8.26, 6.766], [1.026, 4.237, 7.072], [3.488, 3.49, 13.502], [3.664, 2.305, 14.589], [4.233, 2.712, 5.547], [9.17, 0.399, 11.431], [5.255, 3.833, 6.162], [6.274, 9.883, 18.618], [6.634, 0.743, 24.462], [6.844, 2.499, 20.45], [6.637, 4.242, 24.472], [1.383, 0.741, 24.463], [2.351, 4.594, 20.033], [2.678, 9.483, 24.094], [9.256, 4.456, 13.654], [6.659, 5.96, 20.139], [9.404, 2.491, 22.703], [5.55, 0.707, 20.796], [1.115, 10.06, 18.467], [8.316, 4.562, 16.763], [9.076, 7.743, 24.515], [6.682, 5.989, 22.511], [4.068, 4.008, 19.269], [3.658, 3.864, 17.378], [6.679, 9.493, 22.505], [0.777, 5.925, 20.074], [0.545, 2.655, 18.514], [0.413, 3.482, 15.528], [6.156, 7.831, 20.663], [6.683, 2.499, 22.509], [8.727, 1.779, 17.379], [9.275, 3.661, 18.222], [1.431, 5.987, 22.511], [2.681, 2.487, 24.097], [6.635, 7.744, 24.464], [7.206, 9.764, 20.376], [5.517, 4.213, 20.888], [7.93, 9.489, 24.089], [4.151, 9.485, 22.703], [0.017, 0.741, 22.989], [7.931, 2.489, 24.093], [10.488, 6.508, 15.569], [7.931, 5.99, 24.096], [2.68, 5.984, 24.098], [0.016, 7.74, 22.99], [3.824, 7.737, 24.521], [4.626, 0.664, 18.768], [3.829, 4.235, 24.523], [5.671, 2.548, 18.773], [5.265, 7.737, 22.993], [10.351, 7.535, 20.956], [4.153, 5.987, 22.71], [9.742, 10.489, 17.492], [1.383, 7.736, 24.466], [0.02, 4.24, 22.993], [5.034, 5.828, 18.987], [0.414, 9.36, 20.301], [9.076, 0.737, 24.514], [9.402, 9.491, 22.698], [5.285, 6.227, 16.228], [3.824, 0.732, 24.516], [1.433, 2.497, 22.51], [7.431, 6.826, 18.421], [10.152, 5.614, 18.463], [3.153, 2.01, 19.592], [0.539, 5.091, 14.301], [5.27, 4.239, 22.997], [2.575, 4.614, 14.185], [1.328, 2.579, 20.334], [2.135, 8.382, 16.596], [4.156, 2.489, 22.71], [1.429, 9.488, 22.507], [9.079, 4.238, 24.517], [5.265, 0.737, 22.991], [7.895, 4.095, 19.67], [8.87, 6.698, 16.79], [1.386, 4.24, 24.471], [9.136, 9.488, 19.488], [9.404, 5.99, 22.707], [9.263, 8.71, 16.797], [8.984, 6.871, 10.542], [4.898, 2.193, 10.968], [0.024, 4.166, 20.848], [8.966, 2.234, 14.779], [8.082, 2.665, 12.006], [5.421, 7.853, 17.854], [0.447, 0.806, 20.873], [5.875, 3.94, 16.524], [4.323, 0.974, 16.879], [0.878, 8.678, 14.744], [8.11, 1.057, 20.494], [5.685, 8.654, 15.618], [0.303, 0.492, 15.933], [7.244, 4.671, 12.571], [6.716, 2.579, 15.004], [5.473, 6.638, 13.602], [5.41, 0.509, 14.713], [2.153, 2.24, 16.429], [3.678, 9.277, 18.606]]}, "structure_after_r2SCAN": {"cell_angstrom": [10.5, 10.5, 30.0], "elements": "O O Si O O Si O Si Si O O O Si O O O O O O O O O O Si O O O O O Si Si O Si Si O O O O Si O O O O Si Si O Si Si Si O O Si Si O Si O O O Si O O O Si O Si O O Si O O O Si O O Hf O O O Hf O Hf O O O O O O Hf O O Hf O O O O O Hf O Hf O Hf O Hf O Hf Hf O Hf Hf Hf O Hf O O Hf O O Hf O Hf O Hf O O O O O O O O Hf Hf O Hf O O O O Hf O Hf O O O O O La O La O Dy O La O Dy O O O La O O La La O", "tags": "10111001000001111011110001100110010111100010001010000010110100100001101012122121121112211211112112221122221222212121212211221221111211122221121211111111111111111111", "positions_angstrom": [[6.32, 6.726, 11.111], [4.267, 9.809, 9.085], [3.467, 9.71, 12.273], [1.749, 7.57, 19.01], [5.011, 3.751, 12.67], [1.011, 0.326, 7.038], [6.202, 9.382, 7.165], [8.692, 9.83, 12.585], [4.406, 6.244, 7.507], [1.91, 1.123, 5.936], [3.037, 5.492, 7.897], [6.726, 3.792, 5.477], [10.164, 8.204, 6.925], [1.167, 6.794, 10.306], [9.949, 9.111, 13.2], [2.459, 9.667, 10.968], [0.19, 2.447, 11.111], [7.624, 4.59, 7.895], [4.546, 8.503, 12.004], [7.838, 0.166, 13.682], [2.744, 9.615, 13.679], [3.07, 1.458, 9.948], [8.337, 10.475, 8.155], [10.288, 6.881, 9.467], [7.386, 8.302, 9.204], [1.916, 3.924, 9.64], [7.655, 8.782, 11.84], [5.408, 3.419, 7.759], [9.9, 5.67, 8.461], [4.887, 6.966, 11.963], [6.052, 7.014, 14.874], [10.489, 1.35, 7.743], [3.357, 1.663, 6.463], [1.884, 6.271, 11.674], [8.288, 2.269, 6.824], [3.532, 6.184, 11.46], [2.723, 2.825, 12.048], [4.561, 0.436, 12.309], [7.599, 7.702, 10.67], [9.252, 4.658, 5.973], [2.946, 2.609, 7.744], [0.332, 9.541, 6.312], [7.623, 6.577, 14.846], [2.288, 4.052, 8.073], [7.985, 3.82, 6.505], [8.599, 2.178, 9.459], [9.147, 1.885, 10.986], [4.647, 9.438, 7.544], [2.828, 10.443, 9.586], [0.233, 6.815, 6.29], [1.908, 10.267, 8.262], [6.268, 4.406, 8.748], [8.918, 1.454, 8.062], [4.84, 5.424, 6.141], [2.29, 8.598, 17.834], [10.433, 8.205, 8.539], [1.158, 4.777, 11.879], [6.418, 3.911, 10.234], [7.622, 9.087, 7.819], [1.453, 6.905, 13.071], [4.16, 0.255, 6.691], [5.475, 5.844, 8.715], [1.508, 3.365, 11.096], [4.175, 7.852, 7.297], [10.364, 5.351, 6.929], [8.543, 8.26, 6.766], [1.026, 4.237, 7.072], [3.581, 3.42, 13.38], [3.823, 2.233, 14.447], [4.233, 2.712, 5.547], [9.182, 0.311, 11.33], [5.255, 3.833, 6.162], [6.346, 9.704, 18.293], [6.684, 0.542, 24.106], [6.928, 2.316, 20.098], [6.687, 4.041, 24.116], [1.432, 0.539, 24.107], [2.402, 4.383, 19.74], [2.728, 9.282, 23.738], [9.395, 4.404, 13.494], [6.724, 5.758, 19.802], [9.454, 2.289, 22.347], [5.621, 0.523, 20.468], [1.169, 9.827, 18.135], [8.382, 4.41, 16.43], [9.125, 7.541, 24.159], [6.732, 5.788, 22.154], [4.115, 3.801, 18.986], [3.68, 3.683, 17.118], [6.729, 9.291, 22.149], [0.851, 5.738, 19.754], [0.589, 2.416, 18.192], [0.503, 3.398, 15.402], [6.186, 7.64, 20.294], [6.733, 2.298, 22.152], [8.766, 1.62, 17.054], [9.374, 3.527, 17.871], [1.48, 5.785, 22.154], [2.731, 2.285, 23.74], [6.684, 7.542, 24.108], [7.275, 9.568, 20.034], [5.591, 4.0, 20.555], [7.98, 9.288, 23.733], [4.2, 9.284, 22.347], [0.066, 0.539, 22.633], [7.981, 2.287, 23.737], [10.58, 6.437, 15.378], [7.981, 5.788, 23.74], [2.729, 5.783, 23.742], [0.066, 7.538, 22.634], [3.874, 7.535, 24.165], [4.686, 0.472, 18.493], [3.879, 4.034, 24.166], [5.725, 2.354, 18.45], [5.315, 7.536, 22.637], [10.384, 7.331, 20.609], [4.203, 5.786, 22.354], [9.765, 10.324, 17.184], [1.432, 7.535, 24.11], [0.069, 4.039, 22.637], [5.099, 5.617, 18.678], [0.465, 9.159, 19.966], [9.125, 0.536, 24.158], [9.452, 9.289, 22.341], [5.36, 6.094, 16.013], [3.873, 0.53, 24.16], [1.483, 2.295, 22.153], [7.499, 6.653, 18.116], [10.236, 5.442, 18.134], [3.198, 1.803, 19.276], [0.669, 5.002, 14.167], [5.32, 4.038, 22.641], [2.702, 4.551, 14.078], [1.372, 2.379, 19.998], [2.34, 8.127, 16.354], [4.205, 2.288, 22.353], [1.479, 9.286, 22.151], [9.128, 4.036, 24.16], [5.314, 0.536, 22.635], [7.953, 3.917, 19.298], [8.903, 6.552, 16.479], [1.436, 4.038, 24.115], [9.191, 9.297, 19.154], [9.453, 5.788, 22.35], [9.243, 8.574, 16.473], [9.008, 6.867, 10.543], [4.966, 2.137, 10.854], [0.061, 3.966, 20.494], [9.046, 2.176, 14.562], [8.132, 2.572, 12.007], [5.445, 7.68, 17.622], [0.491, 0.602, 20.528], [5.899, 3.803, 16.255], [4.372, 0.744, 16.606], [0.987, 8.583, 14.573], [8.171, 0.86, 20.176], [5.793, 8.514, 15.413], [0.386, 0.285, 15.66], [7.323, 4.636, 12.557], [6.786, 2.571, 14.673], [5.425, 6.506, 13.433], [5.536, 0.374, 14.534], [2.22, 2.023, 16.196], [3.734, 9.105, 18.419]]}, "notes_on_the_results": {"known_limit": "Where our DFT code holds a lanthanide's 4f shell in the core, it uses pslibrary's PAW files with an added f projector. That projector was set by agreement with VASP, so a repeat in VASP isn't wholly independent. "}, "run_times": ["melt and quench of 2 cells with the learned potential PET-MAD, 64 runs (164 atoms): 2,838 to 6,521 s each on 4 vCPUs (AMD EPYC, Intel Xeon).", "r²SCAN relaxation in our DFT code, 127 runs (164 atoms): 148 to 838 s each on 16 vCPUs (AMD EPYC, Intel Xeon).", "HSE06 single point in our DFT code, 4 runs (164 atoms): 502 to 893 s each on 16 vCPUs (AMD EPYC, Intel Xeon)."]}